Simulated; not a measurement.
{"formula": "Co2Al5", "space_group": "P6_3/mmc", "property": "relaxed structure and ground state", "method": {"name": "r²SCANh", "program": "dft", "in_general": "The crystal is relaxed with density functional theory in a plane-wave PAW code, using r²SCANh, a hybrid of r²SCAN with a tenth of exact exchange, with spin. DFT starts from a learned potential's guess (PET-MAD or PET-OMat) where that lies near the starting structure, and from the starting structure too where the guess goes far. A few collinear magnetic orders are tried wherever a moment survives, and the relaxation keeps the starting symmetry unless such an order lowers it. All this is at 0 K, for perfectly ordered crystals, without zero-point energy, spin–orbit coupling, a Hubbard U or long-range dispersion forces. Here r²SCAN relaxes each crystal first and searches its magnetic orders. r²SCANh then relaxes it again on a coarser k-mesh, and its energy is corrected to the usual mesh by the change that r²SCAN shows between the two. That leaves an error of about 2 meV per atom in an insulator, and up to 20 in a metal. Where both functionals give a crystal no moments and a gap of over 0.15 eV, and r²SCAN shows that the coarser mesh displaces its structure, that is corrected in the same way.", "caveats": ["The hcp Co that was compared keeps the crystal's symmetry. In our tests in HSE06, a state of its d orbitals with lower symmetry lay up to 0.11 eV per atom below that, though still above fcc Co."]}, "notes": ["r²SCANh began from r²SCAN's result, and ran on a coarser k-mesh. Its energy is corrected to the usual mesh by the change that r²SCAN shows between the two, which in a metal leaves it uncertain by 5 to 20 meV per atom.", "The hcp Co that was compared keeps the crystal's symmetry. In our tests in HSE06, a state of its d orbitals with lower symmetry lay up to 0.11 eV per atom below that, though still above fcc Co."], "structure": {"cell": {"a": 7.583, "c": 7.501}, "sites": [["Co", "2c", "1/3", "2/3", 0.25], ["Co", "6h", 0.8731, 0.7462, 0.25], ["Al", "2a", 0, 0, 0], ["Al", "6h", 0.5323, 0.0646, 0.25], ["Al", "12k", 0.194, 0.388, 0.0611]], "relaxed_in": "r²SCANh", "starting_structure": "a measured one from the Crystallography Open Database", "before_relaxation": {"space_group": "P6_3/mmc", "cell": {"a": 7.656, "c": 7.539}, "sites": [["Co", "2c", "1/3", "2/3", 0.25], ["Co", "6h", 0.872, 0.744, 0.25], ["Al", "2a", 0, 0, 0], ["Al", "6h", 0.533, 0.066, 0.25], ["Al", "12k", 0.196, 0.392, 0.061]]}}, "values": {"volume_Å3_per_atom": 13.34, "density_g_per_cm3": 4.5, "formation_energy_eV_per_atom": -0.356, "band_gap_eV": 0.0, "magnetic_order": "none"}, "measured": ["Measured at an unlisted temperature: a = 7.656 Å and c = 7.539 Å (Bradley and Cheng, Zeitschrift für Kristallographie, 1938; COD 1010445). Cells that old were often given in kX units, and so may be 0.2% too short. The relaxed volume is 2.4% smaller. In the measured cell, the relaxed fractional coordinates put every atom within 0.03 Å of its measured place."], "notes_on_the_results": {"notes": ["Relaxed Co₂Al₅: space group P6_3/mmc, 28 atoms in the primitive cell, 13.34 Å³ per atom, 4.50 g/cm³", "Neighbours: Co1 has 9 Al (6 at 2.31 and 3 at 2.61 Å). Co2 has 10 Al at 2.38 to 2.65 Å and 2 Co at 2.89 Å [icosahedron]. Al1 has 6 Co at 2.51 Å and 6 Al at 2.59 Å [icosahedron]. Al2 has 3 Co (2 at 2.38 and 1 at 2.61 Å) and 10 Al (4 at 2.72, 4 at 2.95 and 2 at 3.06 Å). Al3 has 4 Co (1 at 2.31, 1 at 2.49 and 2 at 2.65 Å) and 8 Al at 2.59 to 2.95 Å.", "Formation energy: −0.356 eV per atom, from ferromagnetic fcc Co (space group Fm-3m; r²SCANh puts this form 136 meV per atom lower than hcp Co) and fcc Al (space group Fm-3m).", "Magnetism: no moments. No lower state with moments came from a search in r²SCAN, or from a start with high spins in r²SCANh.", "r²SCAN had relaxed the crystal to 13.48 Å³ per atom.", "Band gap (r²SCANh): none, so it is a metal."]}, "run_times": {"this_calculation": ["The learned potential PET-OMat, first guess at the structure, which DFT may not use (28 atoms): 12 s on 4 vCPUs (AMD EPYC).", "r²SCAN single point, 9 runs (28 atoms): from 11 s (3×3×3 k-mesh, spin-polarised) to 77 s (5×5×5 k-mesh, spin-polarised, light settings) on 4 vCPUs, summing to 3.9 min.", "r²SCAN single point, 4 runs: from 7 s (28 atoms, 5×5×5 k-mesh, spin-polarised, light settings) to 40 s (56 atoms, 90 k-points, spin-polarised, light settings) on 16 vCPUs (AMD EPYC), summing to 93 s.", "r²SCAN relaxation (28 atoms, 5×5×5 k-mesh, 7 steps): 20 s on 4 vCPUs (AMD EPYC 9R45).", "r²SCANh single point (28 atoms, 4×4×4 k-mesh): 1.9 min on 16 vCPUs (AMD EPYC).", "r²SCANh single point, 2 runs (28 atoms, 4×4×4 k-mesh, spin-polarised): 2.2 to 10 min each on 32 vCPUs (AMD EPYC).", "r²SCANh relaxation (28 atoms, 4×4×4 k-mesh, 4 steps): 6.0 min on 16 vCPUs (AMD EPYC).", "Together these used 9.4 vCPU-hours."]}}